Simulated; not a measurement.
{"material": "amorphous Sb₁₈As₈Te₄₇Se₂₇", "family": "infrared chalcogenide glasses", "design": {"base": "Te", "second": "As", "second_percent": 8, "third": "Se", "third_percent": 27, "fourth": "Sb", "fourth_percent": 18}, "nominal_atomic_percent": {"As": 8.0, "Sb": 18.0, "Se": 27.0, "Te": 47.0}, "method": "One cell of this glass, which learned potentials quenched from the melt and DFT then relaxed. One cell's values scatter about the glass's. The melts were cooled under a load, which was chosen to bring six trial glasses near their measured densities. So fast a quench leaves more disorder than a real glass has, and the composition may really crystallise or unmix. The cells were relaxed in r²SCAN+rVV10 at one k-point, without spin, first by VASP and then more tightly by our DFT code, which moved this cell's atoms by up to 0.63 Å. The density, the neighbours, the spectrum and HSE06's levels are our DFT code's, of the cells as it left them. The moduli, the formation energy and any dielectric constant are VASP's, of the cells as VASP had left them. A cell counts as relaxed if no force is over 0.15 eV/Å. A learned potential proposes how the ions follow a strain or a field, and directions in which it slides are pinned. That can leave one cell's modulus a fifth too high. The moduli are Voigt's averages, an upper bound. Neighbours are counted within 0.4 Å of the sum of their covalent radii but not across four-membered rings, and their means are over the atoms. The mean bond length averages each kind of bond's median. The formation energy is from the elements' crystals and molecules, whose runs had their own cutoff and k-meshes, with no correction. The electrons' responses are plain r²SCAN's. The spectrum is our DFT code's, of independent electrons on a 2×2×2 mesh, with the empty bands raised by HSE06's shift. Tauc's line is fitted where α is 100,000 to 400,000 per cm. The index is at 1550 nm, from that spectrum alone. The index leaves out the defects' absorption, below the Tauc gap or under 0.25 eV in r²SCAN. From that cut up to the foot of the range of Tauc's fit, or to 0.2 eV above the cut if that is higher, ε₂ is capped by a curve of Tauc's form, (1 − cut/E)², which is scaled to meet the spectrum there, so that ε₂ falls to zero with no step. That shape is a choice. The cut, and the share of ε₂ that the cap keeps, are the whole glass's. A nearly gapless cell's index can be a fifth from the others'. In plain r²SCAN this cell's gap is 0.66 eV at Γ, but 0.57 eV on the spectrum's mesh, so a gap at Γ overstates its band gap.", "check_against_measurements": {"summary": "Against measurements on chalcogenide films and glasses, this method's mean error, and its root-mean-square error in a change, were: density 3% low and 4% (32 cases, and 1 with no value); Young's modulus 14% low and 20% (32 cases); index 7% high and 11% (18 cases); dielectric constant κ 4% high and 24% (8 cases, and 2 with no value); Tauc gap 22% low and 29% (27 cases). Over amorphous materials of all sorts, they were 1% high and 2% for 50 bond lengths, and 1% high and 13% for 53 coordination numbers. Between like materials the Tauc gap did no better than predicting no change. There were too few cases to judge dielectric constant κ. No formation energy or thermal conductivity was compared. The check didn't have the cap on the spectrum, or our DFT code's relaxation, spectra and levels, so the errors with those are untested.", "properties": {"density": {"bar": "met", "least_change_taken_as_resolved": "10%"}, "Young's modulus": {"bar": "missed, with an error in a change of 20%, against a bar of 13% and 44% for predicting no change", "least_change_taken_as_resolved": "22%"}, "refractive index": {"bar": "missed, with an error in a change of 11%, against a bar of 3.5% and 22% for predicting no change", "least_change_taken_as_resolved": "13%"}, "mean bond length": {"bar": "missed, with an error in a change of 2.7% among films, against a bar of 2% and 22% for predicting no change", "least_change_taken_as_resolved": "4%"}, "mean coordination number": {"bar": "missed, with an error in a change of 13% (15% among films), against a bar of 10% and 69% for predicting no change", "least_change_taken_as_resolved": "17%"}}, "failed": {"Tauc gap, between like materials": "an error in a change of 29%, against a bar of 9% and 24% for predicting no change"}}, "atoms_in_the_cell": {"As": 8, "Sb": 18, "Se": 27, "Te": 47}, "density_g_per_cm3": 5.418, "youngs_modulus_gpa": null, "mean_coordination": 2.4, "mean_bond_length_angstrom": 2.712, "formation_energy_ev_per_atom": -0.007, "refractive_index": 4.043, "tauc_gap_ev": 0.714, "bulk_modulus_gpa": null, "shear_modulus_gpa": null, "hse06_gap_between_levels_at_gamma_ev": 0.95, "failures": ["It gave no response to a field. As VASP had left it, its ε∞ was very uneven or far too large, as a level in the gap can make it, and is left out."], "structure_from_the_learned_potential": {"cubic_cell_side_angstrom": 14.773, "positions_angstrom": {"As": [[13.307, 9.911, 3.25], [6.787, 3.387, 10.909], [8.413, 6.085, 12.185], [11.613, 4.764, 13.841], [11.431, 0.86, 5.171], [7.949, 0.262, 10.814], [1.903, 3.543, 2.331], [3.442, 7.252, 8.63]], "Sb": [[1.045, 1.728, 14.048], [4.207, 6.476, 3.791], [0.694, 3.619, 6.178], [2.463, 13.356, 10.771], [10.503, 3.765, 7.297], [12.074, 6.06, 10.285], [10.115, 11.876, 4.201], [7.591, 0.533, 4.342], [1.673, 10.67, 8.168], [4.213, 14.52, 14.525], [3.724, 1.553, 5.99], [7.615, 4.986, 4.5], [13.738, 13.88, 8.607], [6.789, 6.649, 0.852], [6.437, 10.996, 4.355], [5.593, 12.266, 11.668], [7.477, 12.557, 7.823], [2.479, 9.838, 2.15]], "Se": [[8.031, 12.239, 2.64], [8.613, 10.366, 5.843], [5.406, 8.359, 2.353], [9.485, 14.382, 5.948], [1.741, 13.904, 13.802], [0.348, 4.649, 3.807], [0.643, 1.509, 1.926], [5.988, 6.679, 5.687], [11.094, 10.042, 2.452], [7.762, 5.402, 9.932], [1.143, 1.155, 5.478], [5.621, 10.774, 8.582], [12.658, 1.216, 7.16], [9.998, 4.205, 12.149], [5.94, 4.577, 2.466], [5.089, 0.069, 12.098], [5.926, 13.168, 5.753], [0.248, 11.99, 10.357], [8.112, 12.601, 11.019], [3.188, 12.807, 8.237], [3.176, 9.058, 10.151], [4.036, 11.847, 2.789], [3.261, 4.109, 6.185], [13.445, 5.007, 12.239], [12.644, 4.128, 8.708], [10.03, 0.69, 9.766], [2.272, 8.568, 4.585]], "Te": [[11.009, 14.17, 1.645], [3.861, 9.713, 6.334], [0.236, 11.635, 2.135], [10.472, 7.915, 5.298], [6.234, 0.183, 8.75], [0.778, 4.902, 0.301], [14.636, 10.355, 13.011], [7.714, 2.026, 0.562], [11.803, 4.145, 4.812], [4.652, 3.379, 9.437], [9.335, 2.331, 2.785], [4.464, 1.284, 3.247], [11.118, 12.639, 8.96], [9.295, 9.232, 10.277], [11.326, 9.828, 12.218], [12.8, 12.72, 14.749], [12.225, 2.397, 0.072], [2.699, 10.562, 13.598], [2.974, 5.263, 10.513], [6.769, 8.499, 8.726], [10.358, 7.946, 14.456], [9.392, 6.414, 7.412], [11.123, 1.125, 12.443], [3.712, 2.59, 14.284], [14.042, 7.977, 14.205], [12.311, 10.075, 8.958], [6.152, 4.856, 13.021], [1.816, 0.765, 9.053], [9.386, 6.128, 1.692], [6.894, 2.721, 6.119], [0.649, 2.787, 10.617], [12.797, 10.175, 6.201], [6.95, 8.935, 11.823], [0.937, 7.184, 7.592], [11.355, 12.71, 12.389], [14.199, 7.69, 2.186], [0.033, 12.163, 6.207], [5.608, 11.635, 14.405], [3.276, 7.912, 12.865], [12.967, 14.0, 3.771], [14.647, 7.357, 10.12], [7.99, 9.5, 14.487], [3.049, 6.517, 0.603], [2.517, 14.137, 2.749], [8.8, 14.596, 14.113], [13.715, 0.617, 11.292], [12.9, 6.619, 5.391]]}}, "structure_relaxed_by_dft": {"cubic_cell_side_angstrom": 14.959, "positions_angstrom": {"As": [[13.53, 9.883, 3.627], [6.068, 3.074, 11.311], [8.472, 5.635, 11.842], [11.456, 4.26, 13.92], [11.578, 0.996, 4.866], [8.118, 0.286, 10.832], [1.997, 3.761, 2.229], [3.285, 7.836, 8.864]], "Sb": [[1.081, 2.158, 13.995], [4.357, 6.38, 3.893], [0.86, 3.768, 6.126], [2.662, 13.598, 10.93], [10.945, 3.264, 7.458], [12.123, 5.766, 10.46], [10.315, 12.018, 3.929], [7.777, 0.718, 4.083], [1.682, 11.066, 8.125], [4.095, 14.848, 14.594], [3.821, 1.53, 5.984], [7.885, 5.126, 4.902], [14.049, 14.192, 9.13], [6.83, 6.69, 1.086], [6.637, 11.162, 4.505], [5.874, 12.243, 11.927], [7.614, 12.858, 7.827], [2.444, 10.184, 2.519]], "Se": [[8.108, 12.037, 2.54], [8.752, 10.68, 5.916], [5.487, 8.422, 2.539], [9.698, 14.626, 5.573], [1.639, 14.502, 13.605], [0.435, 4.789, 3.773], [0.662, 1.813, 1.691], [6.002, 6.652, 5.871], [11.38, 9.872, 2.675], [7.515, 4.362, 9.897], [1.219, 1.257, 5.606], [5.743, 11.155, 8.686], [12.635, 1.184, 6.987], [10.014, 3.707, 12.033], [5.993, 4.674, 2.647], [5.242, 14.863, 12.257], [6.185, 13.493, 5.733], [0.331, 12.35, 10.554], [8.304, 12.828, 11.218], [3.21, 13.156, 8.222], [2.671, 9.734, 10.19], [3.81, 12.19, 3.419], [3.457, 4.118, 6.116], [13.373, 4.887, 12.556], [13.008, 4.065, 8.767], [10.165, 0.428, 9.65], [2.152, 8.731, 4.781]], "Te": [[11.017, 13.882, 1.533], [3.765, 9.873, 6.45], [0.015, 11.772, 2.348], [10.447, 8.004, 5.834], [6.317, 0.216, 8.904], [0.95, 5.25, 0.232], [0.197, 10.463, 13.46], [7.771, 1.591, 0.38], [11.797, 4.229, 4.848], [3.896, 4.022, 9.917], [9.288, 2.554, 2.451], [4.39, 1.277, 3.214], [11.613, 12.406, 9.031], [9.24, 9.236, 10.128], [11.66, 9.554, 12.025], [13.357, 12.287, 14.657], [12.286, 1.913, 14.793], [3.288, 11.193, 14.305], [3.339, 6.388, 11.204], [6.848, 8.833, 8.558], [9.952, 7.182, 14.268], [9.18, 6.137, 7.451], [11.283, 0.634, 12.401], [3.846, 2.713, 14.443], [13.806, 8.35, 14.615], [12.888, 9.813, 9.526], [6.401, 4.809, 13.282], [2.009, 0.746, 9.183], [9.5, 6.763, 2.025], [7.083, 2.651, 6.104], [1.27, 3.067, 10.646], [12.661, 11.205, 6.512], [7.095, 9.008, 11.896], [0.792, 7.262, 7.915], [11.598, 12.428, 12.434], [14.521, 7.825, 2.251], [14.538, 13.105, 5.902], [6.052, 11.873, 14.768], [3.833, 8.57, 13.496], [13.309, 14.334, 3.68], [14.589, 7.316, 10.438], [8.171, 9.46, 14.475], [3.188, 6.975, 0.722], [2.412, 14.41, 2.701], [9.117, 14.223, 14.472], [13.891, 1.043, 11.34], [12.846, 6.647, 5.64]]}}, "structure_as_vasp_had_left_it": {"cubic_cell_side_angstrom": 14.963, "positions_angstrom": {"As": [[13.529, 9.706, 3.632], [6.114, 3.195, 11.061], [8.5, 5.742, 11.861], [11.546, 4.51, 13.944], [11.663, 0.998, 5.217], [8.099, 0.05, 10.938], [2.05, 3.709, 2.19], [3.195, 7.703, 9.061]], "Sb": [[1.066, 2.119, 13.946], [4.303, 6.482, 3.85], [0.866, 3.662, 6.076], [2.538, 13.442, 10.923], [10.75, 3.773, 7.369], [12.034, 5.94, 10.532], [10.318, 11.992, 4.065], [7.882, 0.597, 4.248], [1.735, 11.0, 8.063], [4.126, 14.856, 14.425], [3.876, 1.472, 5.898], [7.762, 4.962, 4.526], [14.062, 14.202, 8.85], [6.866, 6.696, 0.958], [6.597, 11.086, 4.352], [5.779, 12.128, 11.915], [7.622, 12.614, 7.791], [2.484, 10.1, 2.476]], "Se": [[8.195, 12.131, 2.528], [8.669, 10.459, 5.819], [5.482, 8.416, 2.411], [9.749, 14.623, 5.873], [1.63, 14.464, 13.594], [0.457, 4.719, 3.717], [0.761, 1.725, 1.693], [6.081, 6.643, 5.714], [11.366, 9.916, 2.692], [7.721, 4.506, 9.826], [1.247, 1.159, 5.555], [5.689, 10.956, 8.7], [12.844, 1.293, 7.215], [10.046, 3.839, 12.137], [6.056, 4.603, 2.488], [5.139, 14.789, 12.006], [6.183, 13.341, 5.739], [0.233, 12.229, 10.352], [8.265, 12.63, 11.289], [3.332, 13.049, 8.278], [2.617, 9.698, 10.24], [3.866, 12.114, 3.315], [3.461, 4.048, 6.009], [13.448, 4.976, 12.496], [12.858, 4.239, 8.823], [10.338, 0.21, 10.041], [2.435, 8.512, 4.787]], "Te": [[11.171, 14.05, 1.813], [3.98, 9.788, 6.506], [0.087, 11.691, 2.623], [10.608, 8.036, 5.587], [6.545, 0.116, 8.798], [0.978, 5.163, 0.182], [0.147, 10.634, 13.547], [8.039, 2.086, 0.546], [12.079, 4.292, 4.898], [3.867, 4.012, 9.832], [9.537, 2.518, 2.853], [4.499, 1.147, 3.134], [11.358, 12.882, 8.704], [9.155, 9.225, 10.244], [11.522, 9.794, 12.091], [13.271, 12.335, 14.937], [12.358, 2.227, 0.062], [3.164, 11.131, 14.334], [2.869, 6.132, 11.252], [6.747, 8.594, 8.732], [9.969, 7.327, 14.251], [9.365, 6.305, 7.446], [11.235, 0.81, 12.83], [3.833, 2.721, 14.265], [13.971, 8.3, 14.45], [12.554, 10.104, 9.465], [6.333, 4.837, 13.13], [2.041, 0.643, 9.183], [9.509, 6.767, 1.983], [6.978, 2.652, 6.058], [0.841, 2.745, 10.653], [12.723, 11.136, 6.514], [6.968, 8.982, 11.987], [0.76, 7.305, 7.931], [11.687, 12.633, 12.627], [14.45, 7.709, 2.136], [14.688, 13.049, 6.105], [5.971, 11.885, 14.771], [3.611, 8.516, 13.37], [13.249, 14.462, 3.725], [14.329, 7.772, 10.301], [8.067, 9.54, 14.549], [3.228, 6.886, 0.647], [2.462, 14.377, 2.555], [9.016, 14.69, 14.487], [13.853, 0.788, 11.395], [13.062, 6.777, 5.603]]}}, "notes_on_the_results": {"why_null": "Values of youngs_modulus_gpa, bulk_modulus_gpa and shear_modulus_gpa that aren't known to be sound are left out."}, "run_times": ["melt and quench on a learned NEP in LAMMPS, and an anneal on PET-MAD-S 1.6, 6 runs (100 atoms): 611 to 790 s each on 4 vCPUs (AMD EPYC).", "r²SCAN+rVV10 relaxation in our DFT code, 6 runs (100 atoms): 140 to 1,055 s each on 8 vCPUs (AMD EPYC).", "r²SCAN optical spectrum and HSE06 levels in our DFT code, 6 runs (100 atoms): 135 to 612 s each on 16 vCPUs (AMD EPYC, Intel Xeon)."]}